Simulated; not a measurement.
{"formula": "ZrTiSn", "space_group": "P4/nmm", "property": "a calculation that gave no result", "of": {"calculation": "magnetocrystalline anisotropy", "settings": {"functional": "r2SCAN", "self-consistent": false}}, "method": {"name": "magnetocrystalline anisotropy, for the crystal as relaxed in r²SCAN", "program": "dft"}, "notes": ["The remaining notes are on the crystal's structure and ground state.", "r²SCAN can give a metal moments that are too large, or that the real one lacks, and can choose the wrong order."], "caution": "The crystal's structure or ground state is in some doubt; see the notes after the results.", "structure": {"origin_choice": 2, "cell": {"a": 4.033, "c": 7.787}, "sites": [["Zr", "2c", 0.25, 0.25, 0.358], ["Ti", "2a", 0.75, 0.25, 0], ["Sn", "2c", 0.25, 0.25, 0.7383]], "relaxed_in": "r²SCAN", "starting_structure": "a calculated one from the Alexandria database"}, "ground_state": {"method": "r²SCAN", "program": "dft", "energy_above_hull_meV_per_atom": 0, "magnetic_order": "ferromagnetic", "kind_of_order_is_decided_in_this_method": false}, "notes_on_the_results": {"notes": ["The anisotropy is not settled, since the spins' response to spin–orbit coupling could not be solved.", "The remaining notes are on the crystal's structure and ground state.", "Learned potentials relaxed some other structures of this formula and put them higher, and DFT didn't calculate them, so one may still be lower.", "The magnetic order is undecided, since the lowest states are too close to rank with confidence.", "A non-collinear magnetic order, of which none was calculated, is likely to be lower."]}, "run_times": {"this_calculation": ["r²SCAN single point with force-theorem magnetic anisotropy, stopped by an error (6 atoms, 405 k-points, spin-polarised): 10 s on 16 vCPUs (AMD EPYC)."]}}